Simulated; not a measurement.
{"material": "amorphous In₀.₇Ti₀.₃O₁.₆₅ on 4H-SiC", "family": "amorphous insulators on GaN and silicon carbide", "design": {"channel": "4H-SiC", "host": "In", "guest": "Ti", "share": 0.3, "nitrogen": 0}, "what": "one periodic stack of amorphous In₀.₇Ti₀.₃O₁.₆₅ and 4H-SiC(0001), with two interfaces", "formula": "In28Ti12C120H24O78Si120", "method": "Quenched from the melt with the learned potential PET-MAD, and partly relaxed in r²SCAN with the channel's inner planes held. The barriers use this stack's line-up, HSE06 edges for the channel, and dielectric-dependent PBE0 edges for the vibrating glass. The channel is two mirrored halves, whose backs are capped with hydrogen and face each other across a gap.", "check_against_measurements": {"summary": "Barriers for holes were compared with 18 photoemission values from three groups, mostly of simple oxides on GaN. A change of insulator within one group's values was 0.63 eV off, against 1.03 eV for predicting no change, but among the metal oxides alone it was hardly better than predicting no change. Barriers for electrons failed the same check (1.6 eV off, no better than no change), and oxynitrides, the interface's own dipole and the other properties are unchecked.", "properties": {"barrier for holes": {"bar": "missed, with an error in a change of 0.63 eV, where 0.5 was allowed and predicting no change gives 1.03", "least_change_taken_as_resolved": "0.65 eV"}}, "failed": {"barrier for electrons": "an error in a change of 1.63 eV, against a bar of 0.50 and 1.60 for predicting no change"}}, "known_limit": "Against 12 measured cases on GaN and SiC, ten of this method's conduction edges were within about 0.8 eV, as often high as low. MgO's was about 3 eV too low, and that of an oxide of Al and Ti 1.5 eV too high. So a change in the barrier for electrons between insulators was no better than predicting none.", "caveats": ["By our own rule, a cell is partly crystallised if its cations' strongest Bragg peak is over half a perfect crystal's. Glassy ones have 0.15 to 0.4 of it, and some lie between.", "The hybrid's gaps of these glasses can miss those of real films by about 2 eV either way. Silica's is 9.9 eV against a measured 8.9 (Afanas'ev and Stesmans, 2000), and MgO's barriers on GaN are 2.3 eV for holes and 0.1 for electrons, against a measured 1.2 and 2.8 (Supardan and colleagues, 2019)."], "quench_ps": 13.8, "partly_crystallised": false, "strongest_bragg_peak_of_the_cations": 0.274, "barriers_ev": {"electrons": -1.797, "holes": 2.292}, "r2scan_gap_at_one_k_point_ev": 0.865, "largest_force_left_ev_angstrom": 0.089, "structure_from_learned_potential": {"lattice_angstrom": [[9.228, 5.328, 0.0], [-9.228, 5.328, 0.0], [0.0, 0.0, 45.36]], "sites_fractional": [["Si", 0.9996, 0.5043, 0.6045], ["Si", 0.1673, 0.8381, 0.6042], ["Si", 0.9965, 0.0016, 0.6057], ["Si", 0.163, 0.3351, 0.6046], ["Si", 0.3348, 0.6681, 0.6047], ["Si", 0.3319, 0.1712, 0.6026], ["Si", 0.4991, 0.4993, 0.6026], ["Si", 0.6672, 0.836, 0.6051], ["Si", 0.502, 0.0055, 0.6051], ["Si", 0.6692, 0.3331, 0.6046], ["Si", 0.8285, 0.666, 0.606], ["Si", 0.8331, 0.166, 0.6045], ["C", 0.1675, 0.6698, 0.5906], ["C", 0.3339, 0.0034, 0.5903], ["C", 0.163, 0.1675, 0.5903], ["C", 0.3321, 0.5003, 0.59], ["C", 0.5009, 0.8369, 0.5912], ["C", 0.5026, 0.3341, 0.5898], ["C", 0.6657, 0.6686, 0.5905], ["C", 0.8324, 0.0009, 0.5902], ["C", 0.6682, 0.1679, 0.5901], ["C", 0.8325, 0.5024, 0.5907], ["C", 0.9972, 0.8338, 0.5918], ["C", 0.9974, 0.3356, 0.5908], ["Si", 0.1668, 0.6671, 0.549], ["Si", 0.3335, 0.0003, 0.5488], ["Si", 0.1654, 0.1665, 0.5489], ["Si", 0.3329, 0.5, 0.5488], ["Si", 0.5003, 0.8341, 0.5493], ["Si", 0.5008, 0.3334, 0.5485], ["Si", 0.6668, 0.6673, 0.549], ["Si", 0.8331, 0.0001, 0.5489], ["Si", 0.667, 0.1667, 0.5488], ["Si", 0.8331, 0.5005, 0.5491], ["Si", 0.9991, 0.8333, 0.5495], ["Si", 0.9993, 0.3336, 0.5491], ["C", 0.1667, 0.5, 0.5349], ["C", 0.3333, 0.8333, 0.5349], ["C", 0.1667, 1.0, 0.5349], ["C", 0.3333, 0.3333, 0.5349], ["C", 0.5, 0.6667, 0.5349], ["C", 0.5, 0.1667, 0.5349], ["C", 0.6667, 0.5, 0.5349], ["C", 0.8333, 0.8333, 0.5349], ["C", 0.6667, 1.0, 0.5349], ["C", 0.8333, 0.3333, 0.5349], ["C", 0.0, 0.6667, 0.5349], ["C", 0.0, 0.1667, 0.5349], ["Si", 0.1667, 0.5, 0.4931], ["Si", 0.3333, 0.8333, 0.4931], ["Si", 0.1667, 1.0, 0.4931], ["Si", 0.3333, 0.3333, 0.4931], ["Si", 0.5, 0.6667, 0.4931], ["Si", 0.5, 0.1667, 0.4931], ["Si", 0.6667, 0.5, 0.4931], ["Si", 0.8333, 0.8333, 0.4931], ["Si", 0.6667, 1.0, 0.4931], ["Si", 0.8333, 0.3333, 0.4931], ["Si", 0.0, 0.6667, 0.4931], ["Si", 0.0, 0.1667, 0.4931], ["C", 0.1667, 0.6667, 0.4792], ["C", 0.3333, 0.0, 0.4792], ["C", 0.1667, 0.1667, 0.4792], ["C", 0.3333, 0.5, 0.4792], ["C", 0.5, 0.8333, 0.4792], ["C", 0.5, 0.3333, 0.4792], ["C", 0.6667, 0.6667, 0.4792], ["C", 0.8333, 0.0, 0.4792], ["C", 0.6667, 0.1667, 0.4792], ["C", 0.8333, 0.5, 0.4792], ["C", 0.0, 0.8333, 0.4792], ["C", 0.0, 0.3333, 0.4792], ["Si", 0.1667, 0.6667, 0.4376], ["Si", 0.3333, 0.0, 0.4376], ["Si", 0.1667, 0.1667, 0.4376], ["Si", 0.3333, 0.5, 0.4376], ["Si", 0.5, 0.8333, 0.4376], ["Si", 0.5, 0.3333, 0.4376], ["Si", 0.6667, 0.6667, 0.4376], ["Si", 0.8333, 0.0, 0.4376], ["Si", 0.6667, 0.1667, 0.4376], ["Si", 0.8333, 0.5, 0.4376], ["Si", 0.0, 0.8333, 0.4376], ["Si", 0.0, 0.3333, 0.4376], ["C", 1.0, 0.5, 0.4239], ["C", 0.1667, 0.8333, 0.4239], ["C", 0.0, 0.0, 0.4239], ["C", 0.1667, 0.3333, 0.4239], ["C", 0.3333, 0.6667, 0.4239], ["C", 0.3333, 0.1667, 0.4239], ["C", 0.5, 0.5, 0.4239], ["C", 0.6667, 0.8333, 0.4239], ["C", 0.5, 1.0, 0.4239], ["C", 0.6667, 0.3333, 0.4239], ["C", 0.8333, 0.6667, 0.4239], ["C", 0.8333, 0.1667, 0.4239], ["Si", 1.0, 0.5, 0.3821], ["Si", 0.1667, 0.8333, 0.3821], ["Si", 0.0, 0.0, 0.3821], ["Si", 0.1667, 0.3333, 0.3821], ["Si", 0.3333, 0.6667, 0.3821], ["Si", 0.3333, 0.1667, 0.3821], ["Si", 0.5, 0.5, 0.3821], ["Si", 0.6667, 0.8333, 0.3821], ["Si", 0.5, 1.0, 0.3821], ["Si", 0.6667, 0.3333, 0.3821], ["Si", 0.8333, 0.6667, 0.3821], ["Si", 0.8333, 0.1667, 0.3821], ["C", 0.1667, 0.6667, 0.3682], ["C", 0.3333, 0.0, 0.3682], ["C", 0.1667, 0.1667, 0.3682], ["C", 0.3333, 0.5, 0.3682], ["C", 0.5, 0.8333, 0.3682], ["C", 0.5, 0.3333, 0.3682], ["C", 0.6667, 0.6667, 0.3682], ["C", 0.8333, 0.0, 0.3682], ["C", 0.6667, 0.1667, 0.3682], ["C", 0.8333, 0.5, 0.3682], ["C", 0.0, 0.8333, 0.3682], ["C", 0.0, 0.3333, 0.3682], ["H", 0.1667, 0.6667, 0.3446], ["H", 0.3333, 0.0, 0.3446], ["H", 0.1667, 0.1667, 0.3446], ["H", 0.3333, 0.5, 0.3446], ["H", 0.5, 0.8333, 0.3446], ["H", 0.5, 0.3333, 0.3446], ["H", 0.6667, 0.6667, 0.3446], ["H", 0.8333, 0.0, 0.3446], ["H", 0.6667, 0.1667, 0.3446], ["H", 0.8333, 0.5, 0.3446], ["H", 0.0, 0.8333, 0.3446], ["H", 0.0, 0.3333, 0.3446], ["Si", 0.0036, 0.5006, 0.0005], ["Si", 0.1651, 0.8332, 0.0007], ["Si", 0.0018, 0.0028, 0.9995], ["Si", 0.1693, 0.3369, 0.0008], ["Si", 0.3349, 0.6686, 0.0008], ["Si", 0.3382, 0.1729, 0.0007], ["Si", 0.5021, 0.5021, 0.0015], ["Si", 0.6685, 0.8373, 0.0009], ["Si", 0.5015, 0.0013, 0.9984], ["Si", 0.6707, 0.3327, 0.9965], ["Si", 0.8325, 0.6657, 0.0019], ["Si", 0.8336, 0.1652, 0.9991], ["C", 0.168, 0.6687, 0.0145], ["C", 0.3339, 0.002, 0.0129], ["C", 0.1686, 0.1691, 0.0138], ["C", 0.335, 0.5016, 0.0147], ["C", 0.5011, 0.8355, 0.0139], ["C", 0.5056, 0.3361, 0.0136], ["C", 0.6674, 0.6691, 0.0145], ["C", 0.8362, 0.0014, 0.0141], ["C", 0.668, 0.1674, 0.0128], ["C", 0.835, 0.499, 0.0134], ["C", 0.9996, 0.8352, 0.0142], ["C", 0.0008, 0.333, 0.0138], ["Si", 0.1668, 0.6671, 0.0557], ["Si", 0.3338, 0.0004, 0.055], ["Si", 0.1668, 0.167, 0.0555], ["Si", 0.3334, 0.5001, 0.0559], ["Si", 0.5002, 0.8342, 0.0554], ["Si", 0.5015, 0.3335, 0.0552], ["Si", 0.6666, 0.6672, 0.0559], ["Si", 0.8339, 0.0004, 0.0554], ["Si", 0.6669, 0.1671, 0.0546], ["Si", 0.8332, 0.4989, 0.0551], ["Si", 0.9999, 0.834, 0.0556], ["Si", 0.9997, 0.333, 0.0554], ["C", 0.1667, 0.5, 0.0693], ["C", 0.3333, 0.8333, 0.0693], ["C", 0.1667, 1.0, 0.0693], ["C", 0.3333, 0.3333, 0.0693], ["C", 0.5, 0.6667, 0.0693], ["C", 0.5, 0.1667, 0.0693], ["C", 0.6667, 0.5, 0.0693], ["C", 0.8333, 0.8333, 0.0693], ["C", 0.6667, 1.0, 0.0693], ["C", 0.8333, 0.3333, 0.0693], ["C", 0.0, 0.6667, 0.0693], ["C", 0.0, 0.1667, 0.0693], ["Si", 0.1667, 0.5, 0.111], ["Si", 0.3333, 0.8333, 0.111], ["Si", 0.1667, 1.0, 0.111], ["Si", 0.3333, 0.3333, 0.111], ["Si", 0.5, 0.6667, 0.111], ["Si", 0.5, 0.1667, 0.111], ["Si", 0.6667, 0.5, 0.111], ["Si", 0.8333, 0.8333, 0.111], ["Si", 0.6667, 1.0, 0.111], ["Si", 0.8333, 0.3333, 0.111], ["Si", 0.0, 0.6667, 0.111], ["Si", 0.0, 0.1667, 0.111], ["C", 0.1667, 0.6667, 0.1249], ["C", 0.3333, 0.0, 0.1249], ["C", 0.1667, 0.1667, 0.1249], ["C", 0.3333, 0.5, 0.1249], ["C", 0.5, 0.8333, 0.1249], ["C", 0.5, 0.3333, 0.1249], ["C", 0.6667, 0.6667, 0.1249], ["C", 0.8333, 0.0, 0.1249], ["C", 0.6667, 0.1667, 0.1249], ["C", 0.8333, 0.5, 0.1249], ["C", 0.0, 0.8333, 0.1249], ["C", 0.0, 0.3333, 0.1249], ["Si", 0.1667, 0.6667, 0.1665], ["Si", 0.3333, 0.0, 0.1665], ["Si", 0.1667, 0.1667, 0.1665], ["Si", 0.3333, 0.5, 0.1665], ["Si", 0.5, 0.8333, 0.1665], ["Si", 0.5, 0.3333, 0.1665], ["Si", 0.6667, 0.6667, 0.1665], ["Si", 0.8333, 0.0, 0.1665], ["Si", 0.6667, 0.1667, 0.1665], ["Si", 0.8333, 0.5, 0.1665], ["Si", 0.0, 0.8333, 0.1665], ["Si", 0.0, 0.3333, 0.1665], ["C", 1.0, 0.5, 0.1803], ["C", 0.1667, 0.8333, 0.1803], ["C", 0.0, 0.0, 0.1803], ["C", 0.1667, 0.3333, 0.1803], ["C", 0.3333, 0.6667, 0.1803], ["C", 0.3333, 0.1667, 0.1803], ["C", 0.5, 0.5, 0.1803], ["C", 0.6667, 0.8333, 0.1803], ["C", 0.5, 1.0, 0.1803], ["C", 0.6667, 0.3333, 0.1803], ["C", 0.8333, 0.6667, 0.1803], ["C", 0.8333, 0.1667, 0.1803], ["Si", 1.0, 0.5, 0.222], ["Si", 0.1667, 0.8333, 0.222], ["Si", 0.0, 0.0, 0.222], ["Si", 0.1667, 0.3333, 0.222], ["Si", 0.3333, 0.6667, 0.222], ["Si", 0.3333, 0.1667, 0.222], ["Si", 0.5, 0.5, 0.222], ["Si", 0.6667, 0.8333, 0.222], ["Si", 0.5, 1.0, 0.222], ["Si", 0.6667, 0.3333, 0.222], ["Si", 0.8333, 0.6667, 0.222], ["Si", 0.8333, 0.1667, 0.222], ["C", 0.1667, 0.6667, 0.2359], ["C", 0.3333, 0.0, 0.2359], ["C", 0.1667, 0.1667, 0.2359], ["C", 0.3333, 0.5, 0.2359], ["C", 0.5, 0.8333, 0.2359], ["C", 0.5, 0.3333, 0.2359], ["C", 0.6667, 0.6667, 0.2359], ["C", 0.8333, 0.0, 0.2359], ["C", 0.6667, 0.1667, 0.2359], ["C", 0.8333, 0.5, 0.2359], ["C", 0.0, 0.8333, 0.2359], ["C", 0.0, 0.3333, 0.2359], ["H", 0.1667, 0.6667, 0.2595], ["H", 0.3333, 0.0, 0.2595], ["H", 0.1667, 0.1667, 0.2595], ["H", 0.3333, 0.5, 0.2595], ["H", 0.5, 0.8333, 0.2595], ["H", 0.5, 0.3333, 0.2595], ["H", 0.6667, 0.6667, 0.2595], ["H", 0.8333, 0.0, 0.2595], ["H", 0.6667, 0.1667, 0.2595], ["H", 0.8333, 0.5, 0.2595], ["H", 0.0, 0.8333, 0.2595], ["H", 0.0, 0.3333, 0.2595], ["O", 0.1777, 0.8497, 0.6405], ["O", 0.2751, 0.638, 0.8694], ["In", 0.1664, 0.8184, 0.7292], ["O", 0.1553, 0.6562, 0.9165], ["Ti", 0.2803, 0.8211, 0.8882], ["O", 0.8741, 0.3764, 0.7656], ["O", 0.3077, 0.8829, 0.848], ["In", 0.4453, 0.598, 0.8787], ["O", 0.7738, 0.8162, 0.6936], ["O", 0.8699, 0.7534, 0.9123], ["Ti", 0.1926, 0.5201, 0.9384], ["O", 0.3081, 0.8611, 0.6924], ["O", 0.7385, 0.1489, 0.9081], ["O", 0.973, 0.0986, 0.6985], ["In", 0.545, 0.3748, 0.8451], ["O", 0.2097, 0.8934, 0.7964], ["O", 0.5522, 0.1488, 0.8022], ["O", 0.5135, 0.6201, 0.773], ["O", 0.0197, 0.5059, 0.9644], ["In", 0.8445, 0.822, 0.7348], ["In", 0.9718, 0.3813, 0.8078], ["O", 0.5879, 0.759, 0.9083], ["O", 0.3583, 0.0111, 0.7426], ["Ti", 0.3747, 0.3566, 0.9364], ["In", 0.3134, 0.3513, 0.6652], ["O", 0.152, 0.1542, 0.7777], ["In", 0.5075, 0.9696, 0.7167], ["O", 0.5188, 0.3804, 0.9144], ["O", 0.818, 0.6442, 0.7602], ["In", 0.1846, 0.6796, 0.664], ["O", 0.2056, 0.1973, 0.9169], ["O", 0.0136, 0.0141, 0.9629], ["O", 0.9056, 0.342, 0.8533], ["O", 0.7164, 0.5103, 0.8134], ["In", 0.3612, 0.544, 0.7342], ["O", 0.6781, 0.3357, 0.961], ["O", 0.1481, 0.8282, 0.9646], ["In", 0.6133, 0.6531, 0.6685], ["O", 0.8452, 0.4969, 0.9018], ["O", 0.1953, 0.4917, 0.8024], ["In", 0.8317, 0.5085, 0.6699], ["O", 0.6865, 0.0243, 0.6877], ["O", 0.6709, 0.8396, 0.9648], ["O", 0.8257, 0.1612, 0.7981], ["In", 0.5251, 0.0354, 0.8411], ["O", 0.4116, 0.5438, 0.6903], ["In", 0.6568, 0.2905, 0.9148], ["O", 0.1751, 0.3478, 0.9642], ["O", 0.3379, 0.6667, 0.6404], ["Ti", 0.5771, 0.8237, 0.7712], ["O", 0.1527, 0.336, 0.6401], ["Ti", 0.834, 0.1565, 0.8728], ["Ti", 0.6995, 0.1948, 0.7736], ["In", 0.3483, 0.1094, 0.7805], ["O", 0.4971, 0.9977, 0.9629], ["O", 0.9417, 0.8371, 0.8165], ["O", 0.4967, 0.4885, 0.6385], ["Ti", 0.851, 0.0007, 0.6703], ["O", 0.4313, 0.3162, 0.8031], ["O", 0.3291, 0.1836, 0.6385], ["In", 0.5899, 0.4714, 0.7718], ["O", 0.1886, 0.916, 0.9014], ["O", 0.6775, 0.838, 0.6411], ["O", 0.338, 0.4947, 0.9193], ["In", 0.6725, 0.6786, 0.9384], ["O", 0.456, 0.9261, 0.8996], ["O", 0.1477, 0.3741, 0.7305], ["O", 0.0202, 0.6103, 0.8076], ["O", 0.35, 0.389, 0.8558], ["In", 0.3397, 0.0379, 0.6656], ["O", 0.7796, 0.8909, 0.7723], ["In", 0.9977, 0.4471, 0.7272], ["O", 0.6497, 0.5832, 0.8678], ["Ti", 0.8371, 0.6459, 0.8804], ["O", 0.4788, 0.7751, 0.7354], ["O", 0.0148, 0.7083, 0.8618], ["O", 0.6868, 0.3273, 0.6407], ["O", 0.1751, 0.6485, 0.7495], ["O", 0.3417, 0.1891, 0.9643], ["In", 0.1602, 0.1882, 0.8716], ["O", 0.8263, 0.1521, 0.6411], ["In", 0.6024, 0.9431, 0.9317], ["O", 0.3104, 0.2003, 0.6964], ["In", 0.0507, 0.5126, 0.8782], ["O", 0.5356, 0.1621, 0.6926], ["O", 0.0009, 0.5198, 0.6406], ["In", 0.9786, 0.6512, 0.9389], ["O", 0.4699, 0.8349, 0.8009], ["Ti", 0.1358, 0.8812, 0.834], ["O", 0.0248, 0.6244, 0.6987], ["O", 0.6045, 0.294, 0.7504], ["In", 0.9939, 0.1773, 0.935], ["In", 0.9417, 0.04, 0.8009], ["O", 0.8083, 0.6532, 0.6422], ["O", 0.5739, 0.2254, 0.868], ["In", 0.2465, 0.7081, 0.793], ["Ti", 0.516, 0.3059, 0.715], ["O", 0.6418, 0.4714, 0.696], ["O", 0.9805, 0.0025, 0.6416], ["O", 0.0516, 0.2064, 0.833], ["O", 0.0511, 0.3748, 0.913], ["Ti", 0.8819, 0.6573, 0.7988], ["O", 0.9483, 0.092, 0.8906], ["O", 0.3234, 0.6554, 0.9652], ["O", 0.1991, 0.0621, 0.8428], ["O", 0.504, 0.5046, 0.9653], ["O", 0.4108, 0.3669, 0.7413], ["In", 0.1477, 0.1716, 0.7288], ["In", 0.1887, 0.0103, 0.9391], ["O", 0.0637, 0.9369, 0.7342], ["O", 0.7007, 0.0147, 0.852], ["O", 0.8328, 0.1518, 0.9635], ["O", 0.5106, 0.0302, 0.6409], ["Ti", 0.703, 0.1815, 0.6682], ["In", 0.251, 0.3381, 0.8093], ["O", 0.8329, 0.3296, 0.6925], ["O", 0.8229, 0.6592, 0.9658], ["O", 0.6453, 0.0334, 0.7535]]}, "structure_after_r2scan": {"lattice_angstrom": [[9.228, 5.328, 0.0], [-9.228, 5.328, 0.0], [0.0, 0.0, 45.36]], "sites_fractional": [["Si", 0.9984, 0.5011, 0.604], ["Si", 0.1661, 0.8344, 0.604], ["Si", 0.9961, 0.9992, 0.6052], ["Si", 0.1626, 0.3331, 0.6044], ["Si", 0.335, 0.6656, 0.6043], ["Si", 0.331, 0.168, 0.6023], ["Si", 0.4979, 0.4962, 0.6023], ["Si", 0.6666, 0.8336, 0.6046], ["Si", 0.5013, 0.0027, 0.6045], ["Si", 0.6679, 0.33, 0.6043], ["Si", 0.8273, 0.6628, 0.6059], ["Si", 0.8325, 0.1632, 0.6039], ["C", 0.167, 0.667, 0.5906], ["C", 0.3328, 0.0005, 0.5903], ["C", 0.1628, 0.1657, 0.5903], ["C", 0.3316, 0.4981, 0.5899], ["C", 0.5003, 0.8347, 0.591], ["C", 0.5015, 0.3313, 0.5898], ["C", 0.6648, 0.666, 0.5905], ["C", 0.8322, 0.9987, 0.59], ["C", 0.6676, 0.1655, 0.59], ["C", 0.8314, 0.4997, 0.5907], ["C", 0.9965, 0.8312, 0.5919], ["C", 0.9969, 0.3332, 0.5908], ["Si", 0.1668, 0.6667, 0.5489], ["Si", 0.3333, 0.9999, 0.5487], ["Si", 0.1654, 0.1662, 0.5488], ["Si", 0.3328, 0.4996, 0.5486], ["Si", 0.5003, 0.8337, 0.5491], ["Si", 0.5007, 0.3329, 0.5484], ["Si", 0.6666, 0.6668, 0.5488], ["Si", 0.8331, 0.9997, 0.5487], ["Si", 0.6669, 0.1664, 0.5486], ["Si", 0.8328, 0.5001, 0.549], ["Si", 0.9989, 0.8327, 0.5494], ["Si", 0.9992, 0.3332, 0.5489], ["C", 0.1667, 0.5, 0.5349], ["C", 0.3333, 0.8333, 0.5349], ["C", 0.1667, 1.0, 0.5349], ["C", 0.3333, 0.3333, 0.5349], ["C", 0.5, 0.6667, 0.5349], ["C", 0.5, 0.1667, 0.5349], ["C", 0.6667, 0.5, 0.5349], ["C", 0.8333, 0.8333, 0.5349], ["C", 0.6667, 1.0, 0.5349], ["C", 0.8333, 0.3333, 0.5349], ["C", 0.0, 0.6667, 0.5349], ["C", 0.0, 0.1667, 0.5349], ["Si", 0.1667, 0.5, 0.4931], ["Si", 0.3333, 0.8333, 0.4931], ["Si", 0.1667, 1.0, 0.4931], ["Si", 0.3333, 0.3333, 0.4931], ["Si", 0.5, 0.6667, 0.4931], ["Si", 0.5, 0.1667, 0.4931], ["Si", 0.6667, 0.5, 0.4931], ["Si", 0.8333, 0.8333, 0.4931], ["Si", 0.6667, 1.0, 0.4931], ["Si", 0.8333, 0.3333, 0.4931], ["Si", 0.0, 0.6667, 0.4931], ["Si", 0.0, 0.1667, 0.4931], ["C", 0.1667, 0.6667, 0.4792], ["C", 0.3333, 0.0, 0.4792], ["C", 0.1667, 0.1667, 0.4792], ["C", 0.3333, 0.5, 0.4792], ["C", 0.5, 0.8333, 0.4792], ["C", 0.5, 0.3333, 0.4792], ["C", 0.6667, 0.6667, 0.4792], ["C", 0.8333, 0.0, 0.4792], ["C", 0.6667, 0.1667, 0.4792], ["C", 0.8333, 0.5, 0.4792], ["C", 0.0, 0.8333, 0.4792], ["C", 0.0, 0.3333, 0.4792], ["Si", 0.1667, 0.6667, 0.4376], ["Si", 0.3333, 0.0, 0.4376], ["Si", 0.1667, 0.1667, 0.4376], ["Si", 0.3333, 0.5, 0.4376], ["Si", 0.5, 0.8333, 0.4376], ["Si", 0.5, 0.3333, 0.4376], ["Si", 0.6667, 0.6667, 0.4376], ["Si", 0.8333, 0.0, 0.4376], ["Si", 0.6667, 0.1667, 0.4376], ["Si", 0.8333, 0.5, 0.4376], ["Si", 0.0, 0.8333, 0.4376], ["Si", 0.0, 0.3333, 0.4376], ["C", 1.0, 0.5, 0.4239], ["C", 0.1667, 0.8333, 0.4239], ["C", 0.0, 0.0, 0.4239], ["C", 0.1667, 0.3333, 0.4239], ["C", 0.3333, 0.6667, 0.4239], ["C", 0.3333, 0.1667, 0.4239], ["C", 0.5, 0.5, 0.4239], ["C", 0.6667, 0.8333, 0.4239], ["C", 0.5, 1.0, 0.4239], ["C", 0.6667, 0.3333, 0.4239], ["C", 0.8333, 0.6667, 0.4239], ["C", 0.8333, 0.1667, 0.4239], ["Si", 1.0, 0.5, 0.3821], ["Si", 0.1667, 0.8333, 0.3821], ["Si", 0.0, 0.0, 0.3821], ["Si", 0.1667, 0.3333, 0.3821], ["Si", 0.3333, 0.6667, 0.3821], ["Si", 0.3333, 0.1667, 0.3821], ["Si", 0.5, 0.5, 0.3821], ["Si", 0.6667, 0.8333, 0.3821], ["Si", 0.5, 1.0, 0.3821], ["Si", 0.6667, 0.3333, 0.3821], ["Si", 0.8333, 0.6667, 0.3821], ["Si", 0.8333, 0.1667, 0.3821], ["C", 0.1667, 0.6667, 0.3682], ["C", 0.3333, 0.0, 0.3682], ["C", 0.1667, 0.1667, 0.3682], ["C", 0.3333, 0.5, 0.3682], ["C", 0.5, 0.8333, 0.3682], ["C", 0.5, 0.3333, 0.3682], ["C", 0.6667, 0.6667, 0.3682], ["C", 0.8333, 0.0, 0.3682], ["C", 0.6667, 0.1667, 0.3682], ["C", 0.8333, 0.5, 0.3682], ["C", 0.0, 0.8333, 0.3682], ["C", 0.0, 0.3333, 0.3682], ["H", 0.1667, 0.6667, 0.3446], ["H", 0.3333, 0.0, 0.3446], ["H", 0.1667, 0.1667, 0.3446], ["H", 0.3333, 0.5, 0.3446], ["H", 0.5, 0.8333, 0.3446], ["H", 0.5, 0.3333, 0.3446], ["H", 0.6667, 0.6667, 0.3446], ["H", 0.8333, 0.0, 0.3446], ["H", 0.6667, 0.1667, 0.3446], ["H", 0.8333, 0.5, 0.3446], ["H", 0.0, 0.8333, 0.3446], ["H", 0.0, 0.3333, 0.3446], ["Si", 0.0028, 0.4988, 0.0007], ["Si", 0.1643, 0.8315, 0.0006], ["Si", 0.0009, 0.0011, 0.9996], ["Si", 0.1681, 0.3353, 0.001], ["Si", 0.3341, 0.6672, 0.0007], ["Si", 0.3373, 0.1716, 0.0007], ["Si", 0.5011, 0.5005, 0.0015], ["Si", 0.668, 0.8358, 0.0007], ["Si", 0.5001, 0.0002, 0.9981], ["Si", 0.6699, 0.332, 0.9969], ["Si", 0.8319, 0.6646, 0.0018], ["Si", 0.8326, 0.1638, 0.999], ["C", 0.1677, 0.6673, 0.0143], ["C", 0.3331, 0.0008, 0.0127], ["C", 0.1679, 0.1678, 0.0137], ["C", 0.3344, 0.5005, 0.0145], ["C", 0.5005, 0.8345, 0.0135], ["C", 0.5046, 0.3349, 0.0136], ["C", 0.6667, 0.6678, 0.0142], ["C", 0.8352, 0.0001, 0.0139], ["C", 0.6669, 0.166, 0.0126], ["C", 0.8347, 0.4983, 0.0133], ["C", 0.999, 0.8337, 0.0139], ["C", 0.9997, 0.3314, 0.0137], ["Si", 0.1668, 0.6669, 0.0557], ["Si", 0.3335, 0.0002, 0.0551], ["Si", 0.1666, 0.1667, 0.0555], ["Si", 0.3333, 0.4999, 0.0559], ["Si", 0.5001, 0.8339, 0.0553], ["Si", 0.5012, 0.3333, 0.0553], ["Si", 0.6665, 0.667, 0.0559], ["Si", 0.8338, 0.0001, 0.0554], ["Si", 0.6666, 0.1666, 0.0546], ["Si", 0.8333, 0.4988, 0.0552], ["Si", 0.9997, 0.8337, 0.0556], ["Si", 0.9995, 0.3326, 0.0555], ["C", 0.1667, 0.5, 0.0693], ["C", 0.3333, 0.8333, 0.0693], ["C", 0.1667, 1.0, 0.0693], ["C", 0.3333, 0.3333, 0.0693], ["C", 0.5, 0.6667, 0.0693], ["C", 0.5, 0.1667, 0.0693], ["C", 0.6667, 0.5, 0.0693], ["C", 0.8333, 0.8333, 0.0693], ["C", 0.6667, 1.0, 0.0693], ["C", 0.8333, 0.3333, 0.0693], ["C", 0.0, 0.6667, 0.0693], ["C", 0.0, 0.1667, 0.0693], ["Si", 0.1667, 0.5, 0.111], ["Si", 0.3333, 0.8333, 0.111], ["Si", 0.1667, 1.0, 0.111], ["Si", 0.3333, 0.3333, 0.111], ["Si", 0.5, 0.6667, 0.111], ["Si", 0.5, 0.1667, 0.111], ["Si", 0.6667, 0.5, 0.111], ["Si", 0.8333, 0.8333, 0.111], ["Si", 0.6667, 1.0, 0.111], ["Si", 0.8333, 0.3333, 0.111], ["Si", 0.0, 0.6667, 0.111], ["Si", 0.0, 0.1667, 0.111], ["C", 0.1667, 0.6667, 0.1249], ["C", 0.3333, 0.0, 0.1249], ["C", 0.1667, 0.1667, 0.1249], ["C", 0.3333, 0.5, 0.1249], ["C", 0.5, 0.8333, 0.1249], ["C", 0.5, 0.3333, 0.1249], ["C", 0.6667, 0.6667, 0.1249], ["C", 0.8333, 0.0, 0.1249], ["C", 0.6667, 0.1667, 0.1249], ["C", 0.8333, 0.5, 0.1249], ["C", 0.0, 0.8333, 0.1249], ["C", 0.0, 0.3333, 0.1249], ["Si", 0.1667, 0.6667, 0.1665], ["Si", 0.3333, 0.0, 0.1665], ["Si", 0.1667, 0.1667, 0.1665], ["Si", 0.3333, 0.5, 0.1665], ["Si", 0.5, 0.8333, 0.1665], ["Si", 0.5, 0.3333, 0.1665], ["Si", 0.6667, 0.6667, 0.1665], ["Si", 0.8333, 0.0, 0.1665], ["Si", 0.6667, 0.1667, 0.1665], ["Si", 0.8333, 0.5, 0.1665], ["Si", 0.0, 0.8333, 0.1665], ["Si", 0.0, 0.3333, 0.1665], ["C", 1.0, 0.5, 0.1803], ["C", 0.1667, 0.8333, 0.1803], ["C", 0.0, 0.0, 0.1803], ["C", 0.1667, 0.3333, 0.1803], ["C", 0.3333, 0.6667, 0.1803], ["C", 0.3333, 0.1667, 0.1803], ["C", 0.5, 0.5, 0.1803], ["C", 0.6667, 0.8333, 0.1803], ["C", 0.5, 1.0, 0.1803], ["C", 0.6667, 0.3333, 0.1803], ["C", 0.8333, 0.6667, 0.1803], ["C", 0.8333, 0.1667, 0.1803], ["Si", 1.0, 0.5, 0.222], ["Si", 0.1667, 0.8333, 0.222], ["Si", 0.0, 0.0, 0.222], ["Si", 0.1667, 0.3333, 0.222], ["Si", 0.3333, 0.6667, 0.222], ["Si", 0.3333, 0.1667, 0.222], ["Si", 0.5, 0.5, 0.222], ["Si", 0.6667, 0.8333, 0.222], ["Si", 0.5, 1.0, 0.222], ["Si", 0.6667, 0.3333, 0.222], ["Si", 0.8333, 0.6667, 0.222], ["Si", 0.8333, 0.1667, 0.222], ["C", 0.1667, 0.6667, 0.2359], ["C", 0.3333, 0.0, 0.2359], ["C", 0.1667, 0.1667, 0.2359], ["C", 0.3333, 0.5, 0.2359], ["C", 0.5, 0.8333, 0.2359], ["C", 0.5, 0.3333, 0.2359], ["C", 0.6667, 0.6667, 0.2359], ["C", 0.8333, 0.0, 0.2359], ["C", 0.6667, 0.1667, 0.2359], ["C", 0.8333, 0.5, 0.2359], ["C", 0.0, 0.8333, 0.2359], ["C", 0.0, 0.3333, 0.2359], ["H", 0.1667, 0.6667, 0.2595], ["H", 0.3333, 0.0, 0.2595], ["H", 0.1667, 0.1667, 0.2595], ["H", 0.3333, 0.5, 0.2595], ["H", 0.5, 0.8333, 0.2595], ["H", 0.5, 0.3333, 0.2595], ["H", 0.6667, 0.6667, 0.2595], ["H", 0.8333, 0.0, 0.2595], ["H", 0.6667, 0.1667, 0.2595], ["H", 0.8333, 0.5, 0.2595], ["H", 0.0, 0.8333, 0.2595], ["H", 0.0, 0.3333, 0.2595], ["O", 0.1755, 0.8409, 0.6405], ["O", 0.2715, 0.63, 0.8688], ["In", 0.1624, 0.8042, 0.7283], ["O", 0.1518, 0.6488, 0.9162], ["Ti", 0.2779, 0.8133, 0.8884], ["O", 0.87, 0.3587, 0.7656], ["O", 0.3055, 0.8748, 0.8484], ["In", 0.4425, 0.5921, 0.8788], ["O", 0.7693, 0.8062, 0.6931], ["O", 0.8682, 0.7479, 0.9117], ["Ti", 0.189, 0.5139, 0.9391], ["O", 0.306, 0.8488, 0.6919], ["O", 0.7315, 0.1418, 0.9083], ["O", 0.9686, 0.0867, 0.6987], ["In", 0.5427, 0.369, 0.8455], ["O", 0.2075, 0.8816, 0.7968], ["O", 0.5504, 0.1291, 0.8033], ["O", 0.518, 0.606, 0.7714], ["O", 0.0184, 0.5016, 0.9644], ["In", 0.8411, 0.8068, 0.734], ["In", 0.9703, 0.3647, 0.8076], ["O", 0.587, 0.7539, 0.9079], ["O", 0.3551, 0.9925, 0.7428], ["Ti", 0.3731, 0.3533, 0.9366], ["In", 0.3115, 0.3416, 0.6644], ["O", 0.1485, 0.1399, 0.7768], ["In", 0.5048, 0.9546, 0.7159], ["O", 0.5164, 0.3762, 0.9143], ["O", 0.8187, 0.6304, 0.7601], ["In", 0.1826, 0.6683, 0.6633], ["O", 0.2047, 0.1929, 0.9167], ["O", 0.0117, 0.0098, 0.9627], ["O", 0.9043, 0.3318, 0.8532], ["O", 0.7146, 0.4972, 0.8134], ["In", 0.358, 0.528, 0.734], ["O", 0.678, 0.3367, 0.9613], ["O", 0.1477, 0.8241, 0.9642], ["In", 0.6073, 0.6499, 0.6673], ["O", 0.8424, 0.4898, 0.9019], ["O", 0.193, 0.4758, 0.8005], ["In", 0.8287, 0.501, 0.6693], ["O", 0.6834, 0.0152, 0.6868], ["O", 0.6702, 0.8363, 0.9643], ["O", 0.8252, 0.1442, 0.7974], ["In", 0.5234, 0.0316, 0.8444], ["O", 0.4093, 0.5326, 0.6903], ["In", 0.6549, 0.2866, 0.9163], ["O", 0.1732, 0.3449, 0.9641], ["O", 0.3411, 0.6641, 0.6401], ["Ti", 0.5753, 0.8081, 0.7706], ["O", 0.1516, 0.3331, 0.64], ["Ti", 0.8304, 0.15, 0.874], ["Ti", 0.6963, 0.1767, 0.7741], ["In", 0.3526, 0.0963, 0.7802], ["O", 0.4932, 0.996, 0.9623], ["O", 0.9397, 0.8242, 0.8164], ["O", 0.4952, 0.4825, 0.6383], ["Ti", 0.8492, 0.9927, 0.6695], ["O", 0.4302, 0.3011, 0.8034], ["O", 0.3283, 0.1767, 0.6384], ["In", 0.5902, 0.4549, 0.7715], ["O", 0.1918, 0.9135, 0.9015], ["O", 0.6775, 0.8362, 0.6408], ["O", 0.3342, 0.4894, 0.9191], ["In", 0.6706, 0.674, 0.9385], ["O", 0.4569, 0.918, 0.8983], ["O", 0.1436, 0.3616, 0.7297], ["O", 0.0171, 0.5944, 0.8078], ["O", 0.3486, 0.3831, 0.8555], ["In", 0.3356, 0.0264, 0.6648], ["O", 0.7784, 0.8768, 0.7718], ["In", 0.9922, 0.4338, 0.7268], ["O", 0.6488, 0.5777, 0.8673], ["Ti", 0.8345, 0.6375, 0.8804], ["O", 0.4743, 0.7597, 0.7352], ["O", 0.0126, 0.6987, 0.8617], ["O", 0.6839, 0.321, 0.6406], ["O", 0.1668, 0.6334, 0.7493], ["O", 0.3409, 0.1871, 0.964], ["In", 0.1582, 0.1831, 0.8715], ["O", 0.8239, 0.1465, 0.6407], ["In", 0.5973, 0.9359, 0.9323], ["O", 0.3079, 0.1895, 0.6961], ["In", 0.0476, 0.5047, 0.8781], ["O", 0.5299, 0.1484, 0.6927], ["O", 0.9982, 0.514, 0.6403], ["In", 0.9769, 0.6461, 0.9394], ["O", 0.4643, 0.8119, 0.7999], ["Ti", 0.1342, 0.8724, 0.8342], ["O", 0.0215, 0.6138, 0.6984], ["O", 0.5971, 0.2738, 0.7514], ["In", 0.9926, 0.1719, 0.9355], ["In", 0.9415, 0.0253, 0.8003], ["O", 0.8046, 0.6471, 0.6423], ["O", 0.5717, 0.2219, 0.8692], ["In", 0.2419, 0.6933, 0.7924], ["Ti", 0.5113, 0.2909, 0.7148], ["O", 0.6378, 0.4564, 0.6972], ["O", 0.9797, 0.9984, 0.6413], ["O", 0.0525, 0.1967, 0.8319], ["O", 0.048, 0.368, 0.9129], ["Ti", 0.8806, 0.6436, 0.7987], ["O", 0.9462, 0.086, 0.8907], ["O", 0.3225, 0.6524, 0.9647], ["O", 0.1949, 0.053, 0.8431], ["O", 0.5018, 0.5013, 0.965], ["O", 0.4051, 0.3487, 0.7417], ["In", 0.1441, 0.1583, 0.7282], ["In", 0.1875, 0.0064, 0.9395], ["O", 0.0602, 0.9231, 0.7327], ["O", 0.7002, 0.0094, 0.8525], ["O", 0.8314, 0.1505, 0.9633], ["O", 0.5101, 0.0261, 0.6406], ["Ti", 0.6991, 0.1726, 0.6672], ["In", 0.2502, 0.3237, 0.808], ["O", 0.8285, 0.3209, 0.6921], ["O", 0.8219, 0.6568, 0.9655], ["O", 0.6419, 0.0174, 0.7532]]}, "definitions": "The barrier for holes is the channel's valence edge less the insulator's, and that for electrons is the insulator's conduction edge less the channel's. By our own rule, the glass's valence edge passes over one filled level for every 20 anions, which in oxides usually puts it 0.2 to 0.7 eV under the highest, and with nitrogen can put it further. Its conduction edge passes over up to as many empty levels that are spread over fewer than ten atoms.", "run_times": ["r²SCAN and HSE06 on the channel's crystal (8 atoms): 8 s on 16 vCPUs (Intel Xeon).", "melt, quench and vibrations of the glass with PET-MAD, 6 runs (114 atoms): 1,608 to 2,922 s each on 4 vCPUs (AMD EPYC, Intel Xeon).", "r²SCAN relaxation of the glass in the DFT code, 6 runs (114 atoms): 262 to 987 s each on 16 vCPUs (AMD EPYC, Intel Xeon).", "levels of the glass in the DFT code, once with HSE06 and twice with dielectric-dependent PBE0, 6 runs (114 atoms): 445 to 1,328 s each on 16 vCPUs (AMD EPYC, Intel Xeon).", "melt and quench of the insulator on the channel with PET-MAD, 10 runs (286 atoms): 1,519 to 1,803 s each on 16 vCPUs (AMD EPYC).", "r²SCAN relaxation of the stack in the DFT code, 10 runs (382 atoms): 221 to 742 s each on 16 vCPUs (AMD EPYC, Intel Xeon)."]}